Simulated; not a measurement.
{"formula": "K4PoSe", "space_group": "P4/mmm", "property": "spin–orbit splittings at the band edges", "method": {"name": "r²SCAN with spin–orbit coupling", "program": "dft", "known_error": "In our tests on 11 semiconductors with no atom heavier than tellurium, r²SCAN's split-off energies were typically 5% under the measured ones (in Carrier and Wei, arXiv:cond-mat/0403409), while its gaps are usually too narrow, and its spin splittings have had only one test against measurement (Sakano et al., arXiv:1205.3005)."}, "notes": ["The bands, and so the gap, were made self-consistent with spin–orbit coupling, with no atom moved.", "The crystal has an inversion, which with time reversal keeps every level twofold, so no band's spins are split.", "The remaining notes are on the crystal's structure and ground state.", "Nearly all the compounds of Po from which the hull is built are copies of like elements' compounds, so a missing competing phase is likelier than usual.", "Without spin–orbit coupling, the gap in r²SCAN+rVV10 of a compound of Pb, Bi or Po can be far wider than the real one, as it is in PbTe and Bi₂Te₃.", "With spin–orbit coupling a gap in r²SCAN+rVV10 is usually too narrow, so it needn't be nearer the real one than the gap without."], "values": {"r²SCAN_gap_without_the_coupling_eV": 2.07, "r²SCAN_gap_with_the_coupling_eV": 1.57, "valence_top_at": "Z", "conduction_bottom_at": "Γ", "valence_spin_splitting_meV": 0, "valence_spin_splitting_coefficient_α_eV_Å": 0, "conduction_spin_splitting_meV": 0, "conduction_spin_splitting_coefficient_α_eV_Å": 0}, "structure": {"cell": {"a": 5.609, "c": 8.012}, "sites": [["K", "4i", 0, 0.5, 0.2668], ["Po", "1a", 0, 0, 0], ["Se", "1d", 0.5, 0.5, 0.5]], "relaxed_in": "r²SCAN+rVV10", "starting_structure": "a guess, made by putting other elements into another crystal's structure, with its cell estimated from like compounds, by learned potentials and a fit to DFT's volumes"}, "ground_state": {"method": "r²SCAN+rVV10", "program": "dft", "energy_above_hull_meV_per_atom": 17, "magnetic_order": "none"}, "notes_on_the_results": {"notes": ["Without the coupling, neither edge is a threefold level that lies clear of the other bands, so no split-off energy is given."]}, "run_times": {"this_property": ["r²SCAN single point, 2 runs (6 atoms): 8 s (36 k-points) and 11 s (150 k-points) on 4 vCPUs (Intel Xeon).", "r²SCAN single point with band energies, 2 runs (6 atoms, 36 k-points): 9 s (bands at 14 k-points) and 16 s (bands at 46 k-points) on 4 vCPUs (Intel Xeon).", "r²SCAN+SOC single point with band energies (6 atoms, 36 k-points, with a search for the band edges over many further k-points): 55 s on 16 vCPUs (Intel Xeon).", "Together these used 18 vCPU-minutes."]}}